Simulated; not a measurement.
{"material": "amorphous Si₄₆Te₅₄", "nominal_atomic_percent": {"Si": 46.0, "Te": 54.0}, "how_its_cells_were_made": "A learned potential (a NEP) cooled 6 melts of about 100 atoms (starting temperature 1200 K) at 0.7 K/ps, under 0.3 GPa, and another, PET-MAD, annealed them. VASP, in r²SCAN+rVV10 without spin, then relaxed each glass's atoms and volume at 0 K. The melts were cooled under a load, which was chosen to bring six trial glasses near their measured densities. So fast a quench leaves more disorder than a real glass has, and the composition may really crystallise or unmix.", "cell": "Number 1 of 6. One cell's values scatter about the glass's.", "atoms_in_the_cell": {"Si": 46, "Te": 54}, "structure": {"method": "A learned potential's quench, last relaxed in r²SCAN+rVV10 by our DFT code.", "cubic_cell_side_angstrom": 14.725, "positions_angstrom": {"Si": [[3.07, 2.43, 12.92], [1.67, 14.1, 10.84], [13.6, 3.01, 4.61], [10.9, 9.69, 13.63], [2.82, 14.17, 0.5], [5.72, 7.02, 3.76], [8.45, 4.3, 5.2], [14.57, 5.99, 13.33], [10.02, 7.49, 13.93], [8.07, 7.87, 0.48], [14.18, 9.44, 8.94], [12.86, 9.63, 12.27], [8.16, 2.0, 4.91], [3.37, 1.55, 8.4], [10.59, 4.95, 5.88], [6.32, 0.08, 14.34], [5.39, 13.13, 8.0], [7.05, 6.31, 1.88], [3.6, 13.36, 12.06], [5.98, 0.89, 1.82], [6.93, 1.51, 6.79], [11.84, 2.95, 6.17], [12.17, 11.24, 2.8], [14.4, 7.81, 11.9], [9.45, 13.0, 0.41], [3.35, 4.3, 11.41], [11.22, 5.11, 2.29], [5.6, 4.92, 0.68], [2.19, 5.85, 12.8], [10.38, 3.77, 9.49], [0.06, 12.41, 10.97], [10.63, 10.96, 0.94], [5.05, 10.01, 6.01], [11.7, 6.07, 0.18], [4.13, 0.39, 13.49], [7.3, 13.96, 6.98], [6.55, 11.8, 9.51], [12.33, 10.36, 10.09], [3.38, 5.47, 0.07], [12.68, 12.67, 10.01], [7.83, 0.46, 3.18], [11.97, 10.89, 6.81], [9.67, 13.3, 12.82], [0.1, 14.05, 3.15], [6.91, 6.12, 12.35], [3.4, 6.53, 3.57]], "Te": [[13.96, 7.06, 0.84], [12.67, 13.23, 7.55], [14.07, 6.99, 9.55], [0.59, 1.13, 4.89], [9.3, 6.67, 11.64], [10.32, 0.97, 5.75], [13.95, 9.4, 6.45], [0.15, 5.07, 5.26], [5.43, 11.67, 11.75], [2.14, 8.09, 5.12], [11.58, 6.64, 4.24], [3.62, 12.09, 6.55], [1.47, 10.78, 9.65], [2.17, 8.3, 12.19], [1.48, 14.58, 8.34], [10.66, 10.44, 4.71], [0.87, 1.42, 12.1], [2.53, 4.2, 4.03], [8.73, 4.41, 2.44], [6.93, 12.5, 0.58], [5.38, 9.58, 3.53], [14.49, 10.31, 2.25], [4.49, 1.77, 6.14], [10.42, 6.03, 8.12], [2.71, 7.53, 1.35], [1.35, 11.96, 3.81], [12.58, 4.4, 13.18], [12.44, 13.57, 3.66], [9.79, 0.48, 1.58], [7.48, 9.92, 6.6], [7.02, 3.9, 13.62], [4.06, 14.19, 2.7], [2.41, 3.83, 9.1], [8.69, 9.7, 2.07], [12.56, 2.68, 8.53], [9.2, 10.88, 12.12], [10.49, 9.76, 8.52], [8.01, 3.44, 8.05], [5.39, 3.27, 2.62], [3.9, 8.1, 7.23], [6.72, 9.31, 9.17], [5.13, 0.35, 9.76], [14.08, 11.61, 13.28], [6.54, 5.86, 5.87], [2.94, 11.9, 14.16], [6.1, 8.17, 13.61], [11.52, 14.43, 11.47], [12.64, 3.01, 2.25], [0.34, 0.05, 0.76], [7.97, 0.43, 12.42], [7.57, 13.07, 4.6], [5.33, 5.63, 10.44], [8.67, 13.14, 8.95], [2.16, 3.29, 0.45]]}}, "density": {"method": "The volume that VASP's r²SCAN+rVV10 gave after the learned potential's quench.", "known_error": "It was about 4% under the measured density in 32 chalcogenide glasses and films.", "g_per_cm3": 4.26}, "thermal_conductivity": {"method": "Calculated by the harmonic theory of Allen and Feldman, in r²SCAN+rVV10 without spin, by our plane-wave PAW DFT code. That relaxed the cell's atoms again at its volume, to 0.003 eV/Å, and found its force constants by perturbation theory, at 300 eV and Γ. They were interpolated to 4×4×4 wavevectors, with the long-ranged forces of the Born charges. A mode's diffusivity sums its couplings to the others by the heat flux, and we gave that sum's delta function a Gaussian's standard deviation of 0.43 meV, which is four spacings of the lower half of the modes. The modes have Bose–Einstein statistics, and the structure is frozen at every temperature. Anharmonicity, the long free paths of sound waves, any electrons' heat and a film's interfaces are left out.", "known_error": "It usually reads low, and it failed its check on changes. For about 35 chalcogenide glasses and films at room temperature, it gave a median of about 0.75 of the measured value, and 0.6 to 1.15 for eight in ten. Most bulk selenides read about 0.7, as did Ge₂Sb₂Te₅, the best-measured film, while one laboratory's films and two Te-rich glasses mostly read high. It followed the changes among bulk Ge–Ga–Se glasses, but among like tellurides it did worse than assuming none. Other temperatures are unchecked, and many such glasses soften or crystallise below 600 K.", "at_300_k_w_per_m_k": 0.141, "along_x_y_and_z_at_300_k_w_per_m_k": [0.155, 0.129, 0.138], "by_temperature_w_per_m_k": {"100 K": 0.119, "150 K": 0.13, "200 K": 0.136, "250 K": 0.139, "300 K": 0.141, "400 K": 0.143, "500 K": 0.144, "600 K": 0.145}}, "dielectric_response": {"method": "Perturbation theory in r²SCAN+rVV10 by our DFT code, on one shifted k-point, with the ions' part from the harmonic modes at Γ. One soft mode can dominate that part in a cell.", "known_error": "These weren't checked against measurements, and defect levels in a quenched cell's gap can inflate them. In 99 chalcogenide cells the electronic constant was a median 6% above that of a method in VASP, and the static one 9%.", "electronic_dielectric_constant": 9.4, "static_dielectric_constant": 11.6, "mean_born_charges_e": {"Si": 1.17, "Te": -1.0}}, "run_times": ["r²SCAN+rVV10 relaxation, perturbation theory with a field and Allen–Feldman sums in our DFT code (100 atoms): 838 s on 16 vCPUs (AMD EPYC)."]}